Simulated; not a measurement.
{"formula": "Fe2AuBr8", "space_group": "C2/m", "property": "effective masses", "method": {"name": "r²SCAN+U+rVV10 without spin–orbit coupling or phonons, as the bare bands' conductivity masses, averaged over each edge's carriers at 300 K", "program": "The DFT code and BoltzTraP2 26.3.1"}, "notes": ["A carrier's mass is the harmonic mean over directions.", "The distance to the next band is the least at one k-point, among the states within 0.1 eV of the edge.", "The moments are held in their order, which a real crystal may have lost at 300 K. Another order, even of nearly the same energy, can halve or double a heavy mass.", "These masses can depend strongly on the U, and with the same U two codes differed by a quarter in one of our tests. Real carriers in such a crystal may hop as small polarons, which are left out.", "The remaining notes are on the crystal's structure and ground state.", "In our tests on five chlorides and bromides, the gap in r²SCAN with a U was up to 1.5 eV too narrow.", "r²SCAN+U+rVV10 can choose the wrong magnetic order, or give one to a crystal that really has none."], "caution": "Some of these results are doubtful; see the notes after them.", "structure": {"cell": {"a": 13.202, "b": 7.924, "c": 6.411, "beta": 98.6}, "sites": [["Fe", "4i", 0.177, 0, 0.6319], ["Au", "2a", 0, 0, 0], ["Br", "4i", 0.1678, 0, 0.2517], ["Br", "4i", 0.351, 0, 0.7392], ["Br", "8j", 0.0951, 0.2377, 0.7531]], "relaxed_in": "r²SCAN+U+rVV10 (U = 2.5 eV on Fe)", "starting_structure": "a calculated one from the Open Quantum Materials Database"}, "values": {"electron_mass_mₑ": 6.7, "electron_masses_by_direction_mₑ": {"at 9° from [10−1]": 5.5, "along b": 6.5, "at 30° from [101]": 9.0}, "electron_density_of_states_mass_mₑ": 4.6, "effective_density_of_conduction_states_at_300_K_per_cm3": 2.5e+20, "distance_to_the_next_conduction_band_of_its_spin_eV": 0.89, "hole_mass_mₑ": 6.3, "hole_masses_by_direction_mₑ": {"along b": 3.0, "along [10−1]": 9.6, "at 23° from the normal to the ab plane": 32}, "hole_density_of_states_mass_mₑ": 7.2, "effective_density_of_valence_states_at_300_K_per_cm3": 4.8e+20, "distance_to_the_next_valence_band_of_its_spin_eV": 0.03}, "ground_state": {"method": "r²SCAN+U+rVV10", "program": "dft", "energy_above_hull_meV_per_atom": 102, "magnetic_order": "antiferromagnetic"}, "notes_on_the_results": {"notes": ["The gap of these bands, 0.41 eV, is well under HSE06's, 1.10, but HSE06 can overstate the gaps of such compounds, so either may be the nearer.", "The real crystal may be a metal, without these band edges.", "The magnetic cell is twice as large as the crystal's primitive cell. That folds the bands, so the next band can be the same one, brought from another wavevector.", "The remaining notes are on the crystal's structure and ground state.", "The crystal's relaxation moved far from the starting structure."], "on_the_method": {"known_error": "We have no test on magnets or on bands as narrow as its electrons' and holes', whose masses depend strongly on the functional and the U, and whose real carriers often hop as small polarons."}}, "run_times": {"this_property": ["r²SCAN+U+rVV10 single point with band energies, 5 runs (22 atoms, 72 k-points, spin-polarised): from 17 s (bands at 33 k-points) to 2.9 min (bands at 320 k-points) on 16 vCPUs, summing to 8.7 min.", "BoltzTraP2, band interpolation and Boltzmann transport (22 atoms, 8 bands, 326 irreducible k-points): 4 s on 4 vCPUs (AMD EPYC).", "Together these used 2.3 vCPU-hours."]}}